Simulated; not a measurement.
{"formula": "RbThSe2F", "space_group": "P2_1/m", "property": "band gap under pressure", "method": {"name": "r²SCAN+rVV10, from cells of slightly less and more volume with the shape and atoms relaxed, at 0 K", "program": "dft", "known_error": "In our tests of r²SCAN on nine mostly stiff crystals without moments, the gap's dE/d ln V was on average 1.0 eV from the measured one and its dE/dP 7 meV per GPa, though a soft crystal's error per GPa can be many times that."}, "notes": ["The slopes leave out spin–orbit coupling, which can change them.", "The remaining notes are on the crystal's structure and ground state.", "The gap in r²SCAN+rVV10 is typically 20 to 30% too narrow, by our tests."], "caution": "Some of these results are doubtful; see the notes after them.", "values": {"gap_slope_with_pressure_meV_per_GPa": -52.2, "gap_slope_with_log_volume_eV": 1.26, "least_direct_gap_slope_with_log_volume_eV": 0.89, "hydrostatic_bulk_modulus_GPa": 24.2}, "structure": {"cell": {"a": 7.89, "b": 4.332, "c": 9.403, "beta": 107.57}, "sites": [["Rb", "2e", 0.2068, 0.25, 0.3034], ["Th", "2e", 0.3086, 0.25, 0.8155], ["Se", "2e", 0.6803, 0.25, 0.3816], ["Se", "2e", 0.6977, 0.25, 0.9685], ["F", "2e", 0.0221, 0.25, 0.7573]], "relaxed_in": "r²SCAN+rVV10", "starting_structure": "a calculated one from the Alexandria database"}, "ground_state": {"method": "r²SCAN+rVV10", "program": "dft", "energy_above_hull_meV_per_atom": 38, "band_gap_eV": 2.96, "band_gap_with_spin_orbit_eV": 2.9, "magnetic_order": "none"}, "notes_on_the_results": {"notes": ["With 2% less and more volume (steps of 0.02 in ln V), and the shape and atoms relaxed, the pressure changes by +0.51 and −0.46 GPa, which is a bulk modulus of 24.2 GPa. Each 1% of volume changes a by 0.50%, b by 0.09% and c by 0.42%, and the angles too.", "The r²SCAN+rVV10 gap changes by −27 meV when squeezed and by +24 meV when stretched, so dE/d ln V is 1.26 eV and dE/dP is −52.2 meV per GPa.", "The least direct gap changes by −18 meV when squeezed and by +18 meV when stretched, so its dE/d ln V is 0.89 eV and its dE/dP is −36.7 meV per GPa.", "A slope of under 1 eV in the volume is within the method's error, so even its sign is unsure."]}, "run_times": {"this_property": ["r²SCAN+rVV10 relaxation in a fixed cell, 7 runs (10 atoms, 120 k-points): from 6 s (1 step) to 26 s (5 steps) on 16 vCPUs, summing to 2.2 min.", "r²SCAN+rVV10 single point with band energies, 3 runs (10 atoms, 32 k-points): from 5 s (bands at 62 k-points) to 8 s (bands at 58 k-points) on 16 vCPUs, summing to 20 s.", "Together these used 41 vCPU-minutes."]}}